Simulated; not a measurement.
{"formula": "Cs4La3PaS8", "space_group": "R-3m", "property": "orbital make-up of the electronic states", "method": {"name": "r²SCAN+rVV10, with Löwdin's projections of the states", "program": "our DFT code", "known_error": "In our tests on 61 crystals, our DFT code and VASP agreed within 0.05 eV on a centre and 1 point on a share nine times in ten, but another choice of orbitals often changes a share by 10 to 60% of itself, and typically moves a centre by 0.1 eV, or by 0.3 for an early metal's d and 0.7 for a metal's p."}, "notes": ["Our DFT code projects the states on free atoms' orbitals, made orthogonal by Löwdin's method, and our own script averages over energy, so counts and shares are approximate.", "A shell's centre is the mean energy of the middle 80% of its filled states, over all its element's atoms, and its marks are the means around their 10% and 90% points. Its count includes its share of the bonds, so a formally empty shell has one too.", "Energies are from the Fermi level, and states are counted down to −12 eV, or −17 for Cs 5p, La 5d, Pa 6d and S 3p. A shell may have gaps between its marks, so its centre is a mean and needn't be a level. Weight in a distant band can pull a mark far out, and the centre too.", "In reality the 5f states of Pa are much changed by spin–orbit coupling and by correlation, which are left out, so their figures are only a rough guide.", "Densities of states are of both spins, and are converged to about 5%, except beside narrow peaks and in dips. Those at the Fermi level are averaged over about 0.1 eV, so beside a steep edge they take in its tail.", "The empty d shell of Cs isn't projected on, though those of Ca, Sr and Ba are. So the other atoms' figures take in part of that weight, and can read up to about a fifth higher than they would beside one of those three.", "The rest of the states lies in shells that aren't named, such as most elements' outer s, or in no orbital, as between the atoms. Most metals' empty p shells aren't projected on, so their neighbours' counts and shares take in part of that weight.", "The d shells of La and Pa are wide enough to take in part of the neighbours' states, so their weight in the filled states and at the Fermi level can be too high.", "The f shell of La is empty in the free atom, so its count is mixed in from other states, and its weight in the filled states and at the Fermi level depends much on the projection.", "These states are calculated without spin–orbit coupling, which would split Cs 5p.", "The remaining notes are on the crystal's structure and ground state.", "Few compounds of Pa have been made, so a missing competing phase is likelier than usual.", "A partly filled 5f shell has several states in r²SCAN, and a calculation can end in one that is up to 0.1 eV per atom above the lowest, with another gap and another ranking of the magnetic orders.", "r²SCAN+rVV10 can give a metal moments that are too large, or that the real one lacks, and can choose the wrong order."], "caution": "The crystal's structure or ground state is in some doubt; see the notes after the results.", "values": {"filled_shells": {"Cs 5p": {"electrons_per_atom": 6.0, "centre_eV": -10.45, "lower_mark_eV": -11.0, "upper_mark_eV": -10.1}, "La 5d": {"electrons_per_atom": 1.8, "centre_eV": null, "lower_mark_eV": null, "upper_mark_eV": -2.2}, "La 4f": {"electrons_per_atom": 0.2, "centre_eV": -3.45, "lower_mark_eV": -4.4, "upper_mark_eV": -2.7}, "Pa 6d": {"electrons_per_atom": 2.3, "centre_eV": null, "lower_mark_eV": null, "upper_mark_eV": -3.0}, "Pa 5f": {"electrons_per_atom": 1.9, "centre_eV": -1.57, "lower_mark_eV": -3.9, "upper_mark_eV": -0.2}, "S 3p": {"electrons_per_atom": 4.8, "centre_eV": -3.97, "lower_mark_eV": -4.9, "upper_mark_eV": -3.2}}, "states_at_the_fermi_level_per_eV_per_atom": 0.48, "mean_states_per_eV_per_atom_in_ranges_from_the_fermi_level": {"−1.5 to 0 eV": 0.088, "−0.3 to 0 eV": 0.23, "0 to 0.3 eV": 0.49, "0 to 1.5 eV": 1.43}, "shares_at_the_fermi_level_percent": {"Pa 5f": 34, "La 5d": 34, "Pa 6d": 8, "S 3p": 5, "La 4f": 2, "the rest": 16}, "states_at_the_fermi_level_per_eV_per_atom_of_its_element": {"La 5d": 0.87, "La 4f": 0.065, "Pa 6d": 0.65, "Pa 5f": 2.67, "S 3p": 0.047}}, "structure": {"cell": {"a": 8.507, "c": 24.097}, "sites": [["Cs", "3a", 0, 0, 0], ["Cs", "9e", 0.5, 0, 0], ["La", "9d", 0.5, 0, 0.5], ["Pa", "3b", 0, 0, 0.5], ["S", "6c", 0, 0, 0.2306], ["S", "18h", 0.1599, 0.8401, 0.5626]], "relaxed_in": "r²SCAN+rVV10", "starting_structure": "a calculated one from the Alexandria database"}, "ground_state": {"method": "r²SCAN+rVV10", "program": "our DFT code", "energy_above_hull_meV_per_atom": 19, "magnetic_order": "antiferromagnetic", "kind_of_order_is_decided_in_this_method": false}, "notes_on_the_results": {"notes": ["Part of La 5d lies far down, among the s bands, which pull its lower mark down to −12.8 eV, and can pull its centre too, which comes out at −4.96 eV, so neither is given as a value.", "Part of Pa 6d lies far down, among the s bands, which pull its lower mark down to −13.8 eV, and can pull its centre too, which comes out at −5.76 eV, so neither is given as a value.", "Within 1.5 eV of the Fermi level the density of states, per eV and atom and averaged over about 0.1 eV, is highest (5.00) at the upper end of that range. Unaveraged, it is under 0.002, as in a gap or a very light band, from about −2.98 to −0.68 eV.", "The remaining notes are on the crystal's structure and ground state.", "The ground state's moments on protactinium are the spins alone, without the orbital moments that spin–orbit coupling brings. The real moments on protactinium, and their order, may be quite different, or they may vanish.", "The magnetic order is undecided, since the lowest states are too close to rank with confidence.", "The ground state's Fermi level lies about 0.3 eV above a gap of about 0.3 eV, with 2 electrons between them for every 32 atoms. r²SCAN puts the filled 5f levels of protactinium too high and the empty ones too low, which can close a gap."]}, "run_times": {"this_property": ["Our DFT code, r²SCAN+rVV10 single point with density of states (32 atoms, 5×5×5 k-mesh, 9×9×9 k-mesh for the density of states, spin-polarised): 7.9 min on 16 vCPUs (Intel Xeon)."]}}